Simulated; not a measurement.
{"formula": "Ca2CrRuO6", "space_group": "P2_1/c", "property": "electric field gradients and quadrupole couplings", "method": {"name": "r²SCAN+U (U = 1 eV on Cr)", "program": "dft", "known_error": "In our tests on 74 crystals, none a known magnet or with a U, 83 quadrupole couplings lay typically 10% from the measured ones, but small ones can be far off, and in four salts with nearly degenerate d orbitals Fe's Mössbauer splittings were mostly 1.6 to 3 times too large."}, "notes": ["The gradients are for atoms at rest. Vzz is the tensor's principal value of largest size. A coupling is the size of eQVzz/h, for the isotope's tabulated quadrupole moment Q (Stone, IAEA, INDC(NDS)-0833, 2021). A site's number counts its element's sites in the structure's order.", "The gradients are those of the magnetic state, whose order, uneven filling of the orbitals or slight distortion can give a site a gradient or an asymmetry that the structure's symmetry forbids. Where it makes a site's atoms differ, the largest is given. An NQR line leaves out the hyperfine field of that order, which would split it.", "The remaining notes are on the crystal's structure and ground state.", "r²SCAN+U can choose the wrong magnetic order, or give one to a crystal that really has none."], "caution": "The crystal's structure or ground state is in some doubt; see the notes after the results.", "values": {"sites": {"Ca": {"Vzz_1e21_V_per_m2": -2.07, "asymmetry": 0.42, "isotope": "43Ca", "quadrupole_coupling_size_MHz": 2.04, "highest_NQR_line_MHz": 0.43}, "Cr": {"Vzz_1e21_V_per_m2": -0.49, "asymmetry": 0.74, "isotope": "53Cr", "quadrupole_coupling_size_MHz": 1.76, "highest_NQR_line_MHz": 0.959}, "Ru": {"Vzz_1e21_V_per_m2": -1.04, "asymmetry": 0.34, "isotope": "101Ru", "quadrupole_coupling_size_MHz": 11.5, "highest_NQR_line_MHz": 3.38}, "O1": {"Vzz_1e21_V_per_m2": 8.23, "asymmetry": 0.14, "Vzz_axis": "towards a neighbouring Ru", "isotope": "17O", "quadrupole_coupling_size_MHz": 5.09, "highest_NQR_line_MHz": 1.52}, "O2": {"Vzz_1e21_V_per_m2": 8.18, "asymmetry": 0.16, "Vzz_axis": "towards a neighbouring Ru", "isotope": "17O", "quadrupole_coupling_size_MHz": 5.07, "highest_NQR_line_MHz": 1.51}, "O3": {"Vzz_1e21_V_per_m2": 8.19, "asymmetry": 0.03, "Vzz_axis": "towards a neighbouring Ru", "isotope": "17O", "quadrupole_coupling_size_MHz": 5.07, "highest_NQR_line_MHz": 1.52}}}, "structure": {"cell": {"a": 5.335, "b": 5.446, "c": 9.281, "beta": 125.05}, "sites": [["Ca", "4e", 0.2384, 0.0493, 0.7493], ["Cr", "2a", 0, 0, 0], ["Ru", "2d", 0.5, 0, 0.5], ["O", "4e", 0.1632, 0.2055, 0.4578], ["O", "4e", 0.2534, 0.7079, 0.4567], ["O", "4e", 0.3333, 0.0201, 0.2508]], "relaxed_in": "r²SCAN+U (U = 1 eV on Cr)", "starting_structure": "a calculated one from the Alexandria database"}, "ground_state": {"method": "r²SCAN+U", "program": "dft", "energy_above_hull_meV_per_atom": 0, "magnetic_order": "ferrimagnetic"}, "notes_on_the_results": {"notes": ["By Löwdin's projections, O1's p orbital along the axis of Vzz holds 1.53 electrons, and the two across it 1.73 each on average; O2's p orbital along the axis of Vzz holds 1.53 electrons, and the two across it 1.73 each on average; O3's p orbital along the axis of Vzz holds 1.53 electrons, and the two across it 1.72 each on average. These counts move charge from anions to cations, so they compare only between sites with like neighbours, and to about 0.03 electron. In our tests an imbalance of under 0.2 electron followed the gradient poorly.", "The remaining notes are on the crystal's structure and ground state.", "The crystal has moments on Ru, which has no U, and in our tests on such compounds the gap in r²SCAN+U was typically a third of HSE06's.", "The ground state leaves out spin–orbit coupling, which is strong on Ru, and can change or remove the moments, and with them the order and any gap."]}, "run_times": {"this_property": ["r²SCAN+U single point with electric field gradients (20 atoms, 200 k-points, spin-polarised): 34 s on 16 vCPUs (AMD EPYC).", "r²SCAN+U single point (20 atoms, 200 k-points, spin-polarised): 32 s on 16 vCPUs (AMD EPYC).", "Together these used 18 vCPU-minutes."]}}